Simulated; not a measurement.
{"formula": "CdRh2O4", "space_group": "Fd-3m", "property": "phonon spectrum", "method": {"name": "harmonic phonons by finite displacements in r²SCAN", "program": "The DFT code for the forces and phonopy 4.13 for the interpolation, with our own scripts for the force constants and sums", "known_error": "In our tests of r²SCAN on insulators without moments, the highest optical frequency at Γ, without any longitudinal shift, was typically 1.3% from the measured one (91 crystals) and the entropy at 298 K 1.2% (62), with nine in ten within about 6 and 4%, but one soft polar mode was 30% too low."}, "notes": ["The force constants are from frozen waves at 3 distinct wavevectors, on a superlattice that is at least 12 Å across.", "The LO–TO splitting is from Born charges and ε∞ found by perturbation theory with r²SCAN.", "The sums over the modes are given whether or not the crystal survives to each temperature, and leave out anharmonicity and thermal expansion.", "An instability between the calculated wavevectors could be missed, as could a weak one to a uniform strain.", "The Debye temperature is that of a Debye spectrum with the same mean frequency, and can lie far from the usual one, which rests on the sound waves.", "The dispersion's lines are in the reciprocal axes of the conventional cell, and run from Γ up to the wave that doubles the primitive cell. A point with * is interpolated, which is least sure for the lowest branches, and can make a real mode imaginary. At ζ = 0 the longitudinal modes have their shift for that direction.", "The remaining notes are on the crystal's structure and ground state.", "The gap of an oxide of Zn, Cd, In or tetravalent Sn in r²SCAN is often half the real one."], "values": {"has_imaginary_modes": false, "highest_frequency_cm-1": 629, "optical_frequencies_at_gamma_cm-1": [122, 122, 122, 138, 138, 138, 176, 176, 176, 280, 280, 296, 296, 296, 370, 445, 445, 462, 462, 462, 466, 466, 466, 478, 478, 492, 492, 492, 519, 519, 519, 550, 550, 550, 594, 594, 594, 620, 623], "frequencies_at_zone_boundary_cm-1": {"L": [71, 71, 95, 95, 115, 134, 143, 143, 157, 190, 200, 200, 230, 230, 232, 288, 288, 341, 432, 442, 442, 445, 445, 482, 482, 497, 497, 499, 515, 515, 516, 516, 535, 546, 563, 563, 565, 568, 568, 604, 611, 629], "X": [94, 94, 95, 95, 128, 128, 138, 138, 203, 203, 207, 207, 221, 221, 223, 223, 311, 311, 425, 425, 450, 450, 461, 461, 495, 495, 499, 499, 507, 507, 535, 535, 535, 535, 541, 541, 581, 581, 593, 593, 608, 608]}, "dispersion_cm-1": {"(ζ, 0, 0)": {"ζ = 0": [0, 0, 0, 122, 122, 122, 138, 138, 146, 176, 176, 176, 280, 280, 296, 296, 298, 370, 445, 445, 462, 462, 462, 466, 466, 466, 478, 478, 492, 492, 492, 519, 519, 550, 550, 550, 568, 594, 594, 620, 622, 623], "ζ = 1/2*": [55, 55, 100, 109, 109, 122, 143, 146, 146, 179, 179, 188, 262, 264, 266, 266, 299, 344, 430, 442, 443, 450, 450, 475, 486, 492, 492, 495, 509, 509, 511, 511, 515, 550, 550, 554, 568, 587, 587, 611, 611, 622], "ζ = 1": [94, 94, 95, 95, 128, 128, 138, 138, 203, 203, 207, 207, 221, 221, 223, 223, 311, 311, 425, 425, 450, 450, 461, 461, 495, 495, 499, 499, 507, 507, 535, 535, 535, 535, 541, 541, 581, 581, 593, 593, 608, 608]}, "(ζ, ζ, 0)": {"ζ = 0": [0, 0, 0, 122, 122, 122, 138, 138, 146, 176, 176, 176, 280, 280, 296, 296, 298, 370, 445, 445, 462, 462, 462, 466, 466, 466, 478, 478, 492, 492, 492, 519, 519, 550, 550, 550, 568, 594, 594, 620, 622, 623], "ζ = 1/2*": [63, 76, 103, 105, 117, 127, 139, 155, 164, 173, 177, 208, 212, 257, 272, 274, 276, 332, 428, 435, 441, 454, 458, 476, 478, 486, 504, 507, 509, 512, 518, 524, 526, 542, 559, 561, 563, 567, 583, 609, 609, 622], "ζ = 1": [94, 94, 95, 95, 128, 128, 138, 138, 203, 203, 207, 207, 221, 221, 223, 223, 311, 311, 425, 425, 450, 450, 461, 461, 495, 495, 499, 499, 507, 507, 535, 535, 535, 535, 541, 541, 581, 581, 593, 593, 608, 608]}, "(ζ, ζ, ζ)": {"ζ = 0": [0, 0, 0, 122, 122, 122, 138, 138, 146, 176, 176, 176, 280, 280, 296, 296, 298, 370, 445, 445, 462, 462, 462, 466, 466, 466, 478, 478, 492, 492, 492, 519, 519, 550, 550, 550, 568, 594, 594, 620, 622, 623], "ζ = 1/4*": [37, 37, 94, 113, 113, 120, 142, 142, 154, 167, 184, 184, 262, 262, 277, 289, 289, 352, 437, 437, 441, 455, 455, 476, 476, 488, 490, 490, 507, 507, 509, 515, 515, 553, 553, 557, 563, 584, 584, 612, 616, 627], "ζ = 1/2": [71, 71, 95, 95, 115, 134, 143, 143, 157, 190, 200, 200, 230, 230, 232, 288, 288, 341, 432, 442, 442, 445, 445, 482, 482, 497, 497, 499, 515, 515, 516, 516, 535, 546, 563, 563, 565, 568, 568, 604, 611, 629]}}, "density_of_states": {"bin_width_cm-1": 40, "percent_of_modes": [0, 3, 8, 8, 7, 5, 6, 4, 2, 0, 5, 11, 16, 12, 7, 7]}, "mean_frequency_cm-1": 374, "mean_frequency_by_element_cm-1": {"Cd": 130, "Rh": 258, "O": 492}, "debye_temperature_of_the_mean_frequency_K": 717, "widest_gap_cm-1": 54, "branch_groups": [{"branches": 18, "range_cm-1": [0, 370], "kinetic_energy_percent": {"Rh": 56, "Cd": 33, "O": 11}}, {"branches": 24, "range_cm-1": [424, 629], "kinetic_energy_percent": {"O": 92}}], "zero_point_energy_meV_per_atom": 69.5, "vibrational_free_energy_meV_per_atom": {"50 K": 69, "100 K": 68, "200 K": 60, "298 K": 44, "600 K": -38, "1000 K": -202}, "vibrational_entropy_J_per_K_mol_atoms": {"50 K": 1.2, "100 K": 4.5, "200 K": 11.6, "298 K": 18.2, "600 K": 33.0, "1000 K": 45.1}, "isochoric_heat_capacity_J_per_K_mol_atoms": {"50 K": 2.7, "100 K": 6.9, "200 K": 14.2, "298 K": 18.6, "600 K": 23.0, "1000 K": 24.2}, "isochoric_specific_heat_at_298_K_J_per_g_K": 0.341, "mean_on_site_force_constant_N_per_m": {"Cd": 143, "Rh": 499, "O": 240}, "rms_displacement_along_one_axis_at_298_K_Å": {"Cd": 0.08, "Rh": 0.059, "O": 0.074}, "rms_displacement_along_one_axis_at_0_K_Å": {"Cd": 0.037, "Rh": 0.029, "O": 0.05}}, "structure": {"origin_choice": 2, "cell": {"a": 8.795}, "sites": [["Cd", "8a", 0.125, 0.125, 0.125], ["Rh", "16d", 0.5, 0.5, 0.5], ["O", "32e", 0.2679, 0.2679, 0.2679]], "relaxed_in": "r²SCAN", "starting_structure": "a measured one from the Crystallography Open Database"}, "ground_state": {"method": "r²SCAN", "program": "dft", "energy_above_hull_meV_per_atom": 0, "magnetic_order": "none"}, "notes_on_the_results": {"notes": ["The optical frequencies at Γ are without the shift of the longitudinal modes, which takes none above the highest.", "The zone's boundary is listed only where a wave doubles the cell. The softest mode there has 49% of its kinetic energy on Rh, 35% on Cd and 17% on O, and moves the atoms mostly across the wavevector."]}, "run_times": {"this_property": ["r²SCAN single point, 5 runs (14 atoms, 128 k-points): 8 to 35 s each on 4 vCPUs (AMD EPYC), summing to 2.3 min.", "r²SCAN single point, 10 runs (28 atoms, 64 k-points): 19 to 25 s each on 16 vCPUs (AMD EPYC), summing to 3.6 min.", "r²SCAN DFPT permittivity and Born charges with their ground state (14 atoms, 5×5×5 k-mesh, further k-points of its own for the field's response): 31 s on 16 vCPUs (AMD EPYC).", "phonopy, phonon spectrum and thermal properties from given force constants (14 atoms): 5 s on 4 vCPUs (Intel Xeon).", "phonopy, phonon density of states from given force constants (14 atoms): 3 s on 4 vCPUs (Intel Xeon).", "phonopy, phonon dispersion from given force constants (14 atoms): 2 s on 4 vCPUs (Intel Xeon).", "Together these used 76 vCPU-minutes."]}}